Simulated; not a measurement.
{"formula": "Bi4V2O11", "space_group": "Cm", "property": "Raman spectrum", "method": {"name": "harmonic modes at Γ, from force constants, Born charges and Raman tensors by perturbation theory in r²SCAN, with Placzek's formula for a powder's areas at 532 nm and 300 K, off resonance", "program": "The DFT code, with our own scripts for the modes, their symmetries and their areas", "known_error": "In our tests on 40 insulators, half of 110 measured Raman lines were met within 1.4%, and nine in ten within 7%; the line of largest area was the one that is measured strongest in 8 of 10 crystals (whose spectra we took from memory), and no efficiency was set against a measured one."}, "notes": ["Strongest means of largest area. Widths aren't calculated, and a narrow line may stand taller.", "Only a few kinds of bond are examined in naming a mode's motion, so it may also stretch others.", "The vibrations are calculated without spin–orbit coupling, which can shift them with such heavy atoms.", "Stability away from Γ wasn't calculated.", "The remaining notes are on the crystal's structure and ground state.", "With spin–orbit coupling a gap in r²SCAN is usually too narrow, so it needn't be nearer the real one than the gap without."], "caution": "Some of these results are doubtful; see the notes after them.", "structure": {"cell": {"a": 5.68, "b": 15.153, "c": 5.63, "beta": 92.21}, "sites": [["Bi", "4b", 0, 0.1612, 0], ["Bi", "4b", 0.0706, 0.3238, 0.4774], ["V", "2a", 0.0725, 0, 0.5125], ["V", "2a", 0.502, 0, 0.9422], ["O", "2a", 0.2795, 0, 0.119], ["O", "2a", 0.3731, 0, 0.6435], ["O", "2a", 0.9185, 0, 0.7546], ["O", "4b", 0.132, 0.3988, -0.0022], ["O", "4b", 0.3007, 0.2471, 0.2246], ["O", "4b", 0.3202, 0.2501, 0.7071], ["O", "4b", 0.4914, 0.4023, 0.3817]], "relaxed_in": "r²SCAN", "starting_structure": "a calculated one from the Alexandria database"}, "values": {"lines_allowed_by_symmetry": 48, "strongest_line_cm-1": 54, "strongest_line_percent_of_area": 15, "strongest_line_efficiency_1e-9_per_cm_per_sr": 560, "total_efficiency_1e-9_per_cm_per_sr": 3700, "lines": [{"frequency_cm-1": 54, "symmetry": "A″", "area_percent_of_strongest": 100, "kinetic_energy_and_motion": "Bi 68%, O 29%"}, {"frequency_cm-1": 65, "symmetry": "A′", "area_percent_of_strongest": 12, "kinetic_energy_and_motion": "Bi 74%, O 15%"}, {"frequency_cm-1": 69, "symmetry": "A″", "area_percent_of_strongest": 8, "kinetic_energy_and_motion": "Bi 94%"}, {"frequency_cm-1": 74, "symmetry": "A″", "area_percent_of_strongest": 28, "kinetic_energy_and_motion": "Bi 90%"}, {"frequency_cm-1": 76, "symmetry": "A′", "area_percent_of_strongest": 11, "kinetic_energy_and_motion": "O 39%, Bi 35%, V 26%; shifts V₂O₇ groups"}, {"frequency_cm-1": 92, "symmetry": "A′", "area_percent_of_strongest": 18, "kinetic_energy_and_motion": "Bi 78%"}, {"frequency_cm-1": 92, "symmetry": "A″", "area_percent_of_strongest": 30, "kinetic_energy_and_motion": "Bi 65%, O 28%"}, {"frequency_cm-1": 104, "symmetry": "A″", "area_percent_of_strongest": 20, "kinetic_energy_and_motion": "O 47%, Bi 44%"}, {"frequency_cm-1": 111, "symmetry": "A′", "area_percent_of_strongest": 46, "kinetic_energy_and_motion": "Bi 47%, O 34%, V 19%"}, {"frequency_cm-1": 117, "symmetry": "A″", "area_percent_of_strongest": 25, "kinetic_energy_and_motion": "Bi 49%, O 34%, V 16%"}, {"frequency_cm-1": 126, "symmetry": "A′", "area_percent_of_strongest": 45, "kinetic_energy_and_motion": "O 86%; bends V₂O₇ groups"}, {"frequency_cm-1": 140, "symmetry": "A′", "area_percent_of_strongest": 10, "kinetic_energy_and_motion": "Bi 63%, O 26%"}, {"frequency_cm-1": 144, "symmetry": "A′", "area_percent_of_strongest": 7, "kinetic_energy_and_motion": "V 48%, O 42%"}, {"frequency_cm-1": 146, "symmetry": "A″", "area_percent_of_strongest": 5, "kinetic_energy_and_motion": "O 93%; bends V₂O₇ groups"}, {"frequency_cm-1": 155, "symmetry": "A″", "area_percent_of_strongest": 2, "kinetic_energy_and_motion": "Bi 84%"}, {"frequency_cm-1": 159, "symmetry": "A′", "area_percent_of_strongest": 15, "kinetic_energy_and_motion": "Bi 85%"}, {"frequency_cm-1": 168, "symmetry": "A′", "area_percent_of_strongest": 4, "kinetic_energy_and_motion": "O 75%, V 16%; bends V₂O₇ groups"}, {"frequency_cm-1": 169, "symmetry": "A″", "area_percent_of_strongest": 2, "kinetic_energy_and_motion": "O 89%; bends V₂O₇ groups"}, {"frequency_cm-1": 216, "symmetry": "A′", "area_percent_of_strongest": 20, "kinetic_energy_and_motion": "O 80%, Bi 18%; stretches Bi–O"}, {"frequency_cm-1": 233, "symmetry": "A″", "area_percent_of_strongest": 9, "kinetic_energy_and_motion": "O 72%, V 28%; bends V₂O₇ groups"}, {"frequency_cm-1": 246, "symmetry": "A′", "area_percent_of_strongest": 10, "kinetic_energy_and_motion": "O 83%, V 16%; bends V₂O₇ groups"}, {"frequency_cm-1": 271, "symmetry": "A″", "area_percent_of_strongest": 6, "kinetic_energy_and_motion": "O 85%"}, {"frequency_cm-1": 273, "symmetry": "A′", "area_percent_of_strongest": 8, "kinetic_energy_and_motion": "O 91%; stretches Bi–O"}, {"frequency_cm-1": 273, "symmetry": "A″", "area_percent_of_strongest": 6, "kinetic_energy_and_motion": "O 97%"}, {"frequency_cm-1": 295, "symmetry": "A′", "area_percent_of_strongest": 3, "kinetic_energy_and_motion": "O 87%; stretches Bi–O"}, {"frequency_cm-1": 298, "symmetry": "A″", "area_percent_of_strongest": 15, "kinetic_energy_and_motion": "O 98%; stretches Bi–O"}, {"frequency_cm-1": 310, "symmetry": "A′", "area_percent_of_strongest": 6, "kinetic_energy_and_motion": "O 83%; bends V₂O₇ groups"}, {"frequency_cm-1": 317, "symmetry": "A″", "area_percent_of_strongest": 19, "kinetic_energy_and_motion": "O 97%"}, {"frequency_cm-1": 350, "symmetry": "A′", "area_percent_of_strongest": 24, "kinetic_energy_and_motion": "O 94%; stretches Bi–O"}, {"frequency_cm-1": 359, "symmetry": "A′", "area_percent_of_strongest": 11, "kinetic_energy_and_motion": "O 81%, V 19%; bends V₂O₇ groups"}, {"frequency_cm-1": 373, "symmetry": "A′", "area_percent_of_strongest": 12, "kinetic_energy_and_motion": "O 89%; bends V₂O₇ groups"}, {"frequency_cm-1": 378, "symmetry": "A′", "area_percent_of_strongest": 7, "kinetic_energy_and_motion": "O 82%, V 17%; bends V₂O₇ groups"}, {"frequency_cm-1": 384, "symmetry": "A″", "area_percent_of_strongest": 3, "kinetic_energy_and_motion": "O 98%; stretches Bi–O"}, {"frequency_cm-1": 416, "symmetry": "A″", "area_percent_of_strongest": 3, "kinetic_energy_and_motion": "O 89%; stretches Bi–O"}, {"frequency_cm-1": 418, "symmetry": "A″", "area_percent_of_strongest": 7, "kinetic_energy_and_motion": "O 84%, V 15%; bends V₂O₇ groups"}, {"frequency_cm-1": 425, "symmetry": "A′", "area_percent_of_strongest": 7, "kinetic_energy_and_motion": "O 98%; stretches Bi–O"}, {"frequency_cm-1": 445, "symmetry": "A″", "area_percent_of_strongest": "<1", "kinetic_energy_and_motion": "O 96%; stretches Bi–O"}, {"frequency_cm-1": 468, "symmetry": "A″", "area_percent_of_strongest": "<1", "kinetic_energy_and_motion": "O 93%; stretches Bi–O"}, {"frequency_cm-1": 512, "symmetry": "A′", "area_percent_of_strongest": 1, "kinetic_energy_and_motion": "O 68%, V 31%; stretches Bi–O"}, {"frequency_cm-1": 524, "symmetry": "A′", "area_percent_of_strongest": 2, "kinetic_energy_and_motion": "O 81%, V 18%; stretches Bi–O"}, {"frequency_cm-1": 524, "symmetry": "A″", "area_percent_of_strongest": 1, "kinetic_energy_and_motion": "O 97%; stretches Bi–O"}, {"frequency_cm-1": 682, "symmetry": "A′", "area_percent_of_strongest": 2, "kinetic_energy_and_motion": "O 75%, V 25%; stretches V–O antisymmetrically"}, {"frequency_cm-1": 756, "symmetry": "A″", "area_percent_of_strongest": 5, "kinetic_energy_and_motion": "O 63%, V 37%; stretches V–O antisymmetrically"}, {"frequency_cm-1": 804, "symmetry": "A′", "area_percent_of_strongest": 1, "kinetic_energy_and_motion": "O 86%; stretches V–O"}, {"frequency_cm-1": 816, "symmetry": "A″", "area_percent_of_strongest": 3, "kinetic_energy_and_motion": "O 67%, V 33%; stretches V–O antisymmetrically"}, {"frequency_cm-1": 822, "symmetry": "A′", "area_percent_of_strongest": 10, "kinetic_energy_and_motion": "O 78%, V 22%; stretches V–O antisymmetrically"}, {"frequency_cm-1": 898, "symmetry": "A′", "area_percent_of_strongest": 76, "kinetic_energy_and_motion": "O 87%; stretches V–O"}, {"frequency_cm-1": 954, "symmetry": "A′", "area_percent_of_strongest": 5, "kinetic_energy_and_motion": "O 81%, V 19%; stretches V–O"}], "optical_modes_by_where_symmetry_allows_them": {"Raman and infrared": "26A′ + 22A″"}, "mean_electronic_permittivity": 5.53}, "ground_state": {"method": "r²SCAN", "program": "dft", "energy_above_hull_meV_per_atom": 17, "magnetic_order": "none"}, "notes_on_the_results": {"notes": ["The line at 898 cm⁻¹ is 76% as strong as the strongest, so the calculation's error could make them change places.", "In the vibration at 54 cm⁻¹, with the largest move of an atom taken as 0.1 Å, the first-order changes of length include −0.04 to +0.04 Å for Bi–O (2.19 to 2.46 Å long, and changing most at 2.33).", "With a least direct gap of only 2.92 eV in r²SCAN, the Raman strengths are rough, and in our test a gap of 1.2 eV gave ZnO the wrong strongest line. They grow fast as a gap narrows, so any error in the gap shows in them, and a laser of 2.33 eV that is near the real gap, or above it, gives other strengths, by resonance.", "Polar modes are given at their transverse frequencies, with only the Raman area that is scattered within about 15 cm⁻¹ of those. Their longitudinal and oblique waves scatter at other frequencies, up to 959 cm⁻¹, and are left out of the lines, the total and the shares.", "The remaining notes are on the crystal's structure and ground state.", "The crystal's relaxation moved far from the starting structure.", "Such an estimate is often off by about 10 meV per atom. The estimate rests on a structure that a learned potential relaxed, and DFT didn't.", "Another structure of this formula, one from the Materials Project in space group P2_1/c, lies 11 meV per atom below the crystal.", "Without spin–orbit coupling, a wide gap in r²SCAN of an oxide of Bi is typically within about 10% of the measured edge of absorption."]}, "run_times": {"this_property": ["r²SCAN DFPT Γ-point phonons, permittivity and Born charges with their ground state (17 atoms, 75 k-points, further k-points of its own for the field's response): 86 s on 16 vCPUs (AMD EPYC).", "r²SCAN DFPT Raman tensors and χ⁽²⁾ with their ground state (17 atoms, 4×4×4 k-mesh, further k-points of its own for the field's response): 2.1 min on 16 vCPUs (AMD EPYC).", "Together these used 56 vCPU-minutes."]}}